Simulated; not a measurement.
{"formula": "La4CSeS2", "space_group": "P2/m", "property": "relaxed structure and formation energy", "method": {"name": "r²SCAN+rVV10", "program": "dft"}, "notes": ["A learned potential took the relaxation's first steps, and DFT finished it. No distortion of lower symmetry was looked for, except any that an order of spins or orbitals brings, so the crystal may be unstable against one.", "The hull is built from a list of measured and predicted phases of these elements, in the same method. Most of those were relaxed by a learned potential and then loosely by DFT, which in a few left the potential's cell as it was.", "The states at the Fermi level are averaged over about 0.1 eV.", "A label such as La1 counts that element's sites, in the structure's order.", "Our list of phases has no other structure of this formula, so none was compared."], "structure": {"cell": {"a": 7.139, "b": 4.096, "c": 7.267, "beta": 108.96}, "sites": [["La", "2m", 0.2412, 0, 0.7738], ["La", "2n", 0.2266, 0.5, 0.2206], ["C", "1a", 0, 0, 0], ["Se", "1f", 0, 0.5, 0.5], ["S", "1e", 0.5, 0.5, 0], ["S", "1g", 0.5, 0, 0.5]], "relaxed_in": "r²SCAN+rVV10", "before_relaxation": {"source": "a calculated one from the Alexandria database", "space_group": "P2/m", "cell": {"a": 7.153, "b": 4.101, "c": 7.299, "beta": 108.98}, "sites": [["La", "2m", 0.2411, 0, 0.7748], ["La", "2n", 0.2271, 0.5, 0.2206], ["C", "1a", 0, 0, 0], ["Se", "1f", 0, 0.5, 0.5], ["S", "1e", 0.5, 0.5, 0], ["S", "1g", 0.5, 0, 0.5]]}}, "values": {"formation_energy_eV_per_atom": -1.854, "energy_above_hull_meV_per_atom": 38, "cohesive_energy_eV_per_atom": 6.04, "band_gap_eV": 0.0, "states_at_fermi_level_per_eV_per_atom": 0.33, "unenhanced_sommerfeld_coefficient_mJ_per_K2_per_mol_of_atoms": 0.78, "density_g_per_cm3": 5.87, "volume_Å3_per_atom": 25.12, "magnetic_order": "none", "dimensions_of_bonding": 3, "is_polar": false, "nearest_neighbours_Å": {"La–C": 2.74, "La–S": 2.89, "La–Se": 2.98}, "neighbours": {"La1": "1 C at 2.74 Å, 3 S (2 at 2.89 and 1 at 3.12 Å), 2 Se at 2.98 Å and 4 La (2 at 3.87 and 2 at 3.93 Å) [LaCS₃Se₂ octahedron, angles 85 to 94°]", "La2": "2 C at 2.77 Å, 3 S (1 at 2.90 and 2 at 3.09 Å), 1 Se at 2.98 Å and 5 La (1 at 3.74, 2 at 3.87 and 2 at 3.93 Å) [LaC₂S₃Se octahedron, angles 83 to 95°]", "C": "6 La (2 at 2.74 and 4 at 2.77 Å)", "Se": "6 La at 2.98 Å", "S1": "6 La (4 at 2.89 and 2 at 2.90 Å)", "S2": "6 La (4 at 3.09 and 2 at 3.12 Å)"}, "lowest_mixture_of_other_formulas": [{"formula": "La6CSe3S2", "space_group": "C2/m", "share_of_atoms": 0.5, "formation_energy_eV_per_atom": -2.028, "structure_is_from": "Alexandria"}, {"formula": "La6CS5", "space_group": "C2/m", "share_of_atoms": 0.357, "formation_energy_eV_per_atom": -2.115, "structure_is_from": "Alexandria"}, {"formula": "La2C2S", "space_group": "C2/m", "share_of_atoms": 0.089, "formation_energy_eV_per_atom": -1.249, "structure_is_from": "our own calculations"}, {"formula": "La2C", "space_group": "R-3m", "share_of_atoms": 0.054, "formation_energy_eV_per_atom": -0.22, "structure_is_by_analogy": true}], "energy_above_that_mixture_meV_per_atom": 38}, "notes_on_the_results": {"notes": ["Through its 1 C, 2 Se and 3 S, La1 shares edges with 12 La, and corners with 6 La (La–C/S/Se–La 180°). Through its 2 C, 1 Se and 3 S, La2 shares edges with 12 La, and corners with 6 La (La–C/S/Se–La 180°).", "The formation energy is relative to double hcp La, graphite, trigonal Se and orthorhombic S₈.", "No lower state came from starting with parallel spins."], "on_the_method": {"known_error": "On compounds with a large volume per atom in our tests, it missed measured formation enthalpies by 0.06 eV per atom and volumes by 1.7% on average. Its competing phases and elements may have used any of our builds. Put on one zero, their energies agreed within 0.13 meV per atom in nine of ten, but about one magnetic run in fifty ended in another state."}}, "run_times": {"relaxation_and_ground_state": ["The learned potential PET-MAD, first guess at the structure, which DFT may not use (8 atoms): 15 s on 4 vCPUs (AMD EPYC).", "r²SCAN+rVV10 single point, 2 runs (8 atoms): 17 s (54 k-points, spin-polarised) and 17 s (168 k-points, light settings) on 4 vCPUs (AMD EPYC).", "r²SCAN+rVV10 single point, 3 runs (8 atoms): from 8 s (168 k-points, spin-polarised, light settings) to 14 s (420 k-points) on 16 vCPUs (AMD EPYC), summing to 32 s.", "r²SCAN+rVV10 relaxation (8 atoms, 200 k-points, 5 steps): 13 s on 16 vCPUs (AMD EPYC).", "r²SCAN+rVV10 single point with band energies (8 atoms, 240 k-points, bands at 324 k-points): 12 s on 16 vCPUs (AMD EPYC).", "Together these used 18 vCPU-minutes."]}}